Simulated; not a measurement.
{"formula": "LiTbO2", "space_group": "Pnma", "property": "Seebeck coefficient against doping and temperature", "of": {"carriers": "electrons"}, "method": {"name": "Boltzmann equation at a constant relaxation time, on HSE06's bands without spin–orbit coupling, as our own script fitted them to its levels and r²SCAN's", "program": "Our DFT code and BoltzTraP2 26.3.1", "known_error": "In our only tests with gaps over 1 eV in r²SCAN, on three oxides and TiCoSb, whose gaps reach 2.2 eV, it fell short of all 14 measured coefficients, typically by a third. Those tests were with spin–orbit coupling."}, "notes": ["BoltzTraP2 interpolated the bands from 221 k-points that symmetry leaves distinct, and misses further points near the edges by about 2 meV.", "Each mass is that of one parabolic band with as many electrons and the same conductivity or Seebeck coefficient.", "The values without an axis are for grains of all orientations side by side.", "While one sign of carrier conducts, the coefficient depends on how the relaxation time changes with energy, and not on its length. The second set of values has scattering in proportion to the density of states, which in doped crystals missed measurements by more, nearly always falling short, and sometimes had the wrong sign.", "Doping only moves the Fermi level in the static crystal's bands, which is crude at 10²¹ per cm³. Phonon drag and polarons are left out, and whether the crystal can be so doped or so heated isn't calculated.", "The remaining notes are on the crystal's structure and ground state.", "Tb is calculated as trivalent, with its 4f electrons held in the core, so their moment and levels are left out. Its PAW file is pslibrary's, regenerated with an added f projector that was set by agreement with VASP.", "Tb's filled 4f level can really lie above the anions' bands, and narrow the gap greatly.", "The gap in r²SCAN is usually too narrow, unless a real 4f level lies inside it."], "caution": "Some of these results are doubtful; see the notes after them.", "values": {"net_doping_per_cm3": [1e+18, 1e+19, 1e+20, 1e+21], "seebeck_coefficient_microvolt_per_K": {"300 K": [-539, -343, -167, -52], "600 K": [-645, -447, -256, -100], "900 K": [-705, -507, -312, -141]}, "seebeck_coefficient_with_scattering_by_density_of_states_microvolt_per_K": {"300 K": [-459, -265, -100, -31], "600 K": [-572, -375, -190, -63], "900 K": [-637, -439, -248, -90]}, "seebeck_coefficient_by_axis_microvolt_per_K": {"a": {"300 K": [-478, -281, -94, -113], "600 K": [-608, -412, -234, -160], "900 K": [-729, -532, -346, -205]}, "b": {"300 K": [-549, -354, -178, -49], "600 K": [-651, -453, -260, -94], "900 K": [-704, -506, -310, -131]}, "c": {"300 K": [-543, -347, -166, -48], "600 K": [-641, -443, -251, -99], "900 K": [-703, -505, -310, -144]}}, "conductivity_over_relaxation_time_1e18_per_ohm_m_s": {"300 K": [0.033, 0.33, 3.1, 22], "600 K": [0.027, 0.27, 2.6, 22], "900 K": [0.024, 0.24, 2.4, 21]}, "conductivity_over_relaxation_time_by_axis_1e18_per_ohm_m_s": {"a": {"300 K": [0.012, 0.11, 0.76, 3.6], "600 K": [0.006, 0.059, 0.51, 4.4], "900 K": [0.0052, 0.052, 0.5, 5.2]}, "b": {"300 K": [0.057, 0.57, 5.5, 44], "600 K": [0.051, 0.51, 5.0, 42], "900 K": [0.046, 0.46, 4.5, 39]}, "c": {"300 K": [0.031, 0.31, 2.9, 19], "600 K": [0.025, 0.25, 2.4, 19], "900 K": [0.022, 0.22, 2.1, 19]}}, "fermi_level_above_the_conduction_band_bottom_eV": {"300 K": [-0.09, -0.03, 0.04, 0.2], "600 K": [-0.25, -0.13, -0.01, 0.19], "900 K": [-0.44, -0.26, -0.08, 0.16]}, "conductivity_mass_in_electron_masses": {"300 K": [0.85, 0.85, 0.92, 1.3], "600 K": [1.0, 1.0, 1.1, 1.3], "900 K": [1.2, 1.2, 1.2, 1.3]}, "seebeck_mass_in_electron_masses": {"300 K": [1.4, 1.4, 1.5, 1.8], "600 K": [1.6, 1.6, 1.7, 1.8], "900 K": [1.7, 1.7, 1.7, 1.9]}, "highest_power_factor_over_relaxation_time_1e10_W_per_m_K2_s": {"300 K": 8.9, "600 K": 23, "900 K": 42}, "doping_at_that_power_factor_per_cm3": {"300 K": 2e+20, "600 K": 5e+20, "900 K": 1e+21}, "seebeck_coefficient_at_that_power_factor_microvolt_per_K": {"300 K": -132, "600 K": -142, "900 K": -141}, "gap_of_these_bands_eV": 6.23}, "structure": {"cell": {"a": 11.23, "b": 3.39, "c": 5.283}, "sites": [["Li", "4c", 0.0657, 0.25, 0.0961], ["Tb", "4c", 0.3596, 0.25, 0.0453], ["O", "4c", 0.0268, 0.25, 0.743], ["O", "4c", 0.2036, 0.25, 0.3029]], "relaxed_in": "r²SCAN", "starting_structure": "a calculated one from the Materials Project"}, "ground_state": {"method": "r²SCAN", "program": "our DFT code", "energy_above_hull_meV_per_atom": 0, "magnetic_order_without_4f_moments": "none"}, "notes_on_the_results": {"notes": ["The bands are r²SCAN's, corrected by a fit to HSE06's own levels at 60 k-points. Near the edges the fit misses a point that is left out of it by about 6 meV, on average.", "The bands have a gap of 6.23 eV, against a gap of 5.23 eV in r²SCAN. The 4f electrons of Tb are held in the core. That leaves out their moments, which would scatter the carriers, and their levels, which may lie in the gap and trap them.", "Within 0.3 eV of their bottom, the conduction bands have minima at Γ (one valley, shared by 2 bands) and at Γ (one valley, 0.17 eV higher).", "These bands leave out spin–orbit coupling, which our DFT code can't give with the PAW files that we made to hold 4f in the core. It would change the coefficient wherever it splits or moves a band's edge, and may well split the electrons', which several bands share. In VASP's r²SCAN, the bands have a gap of 5.22 eV with it, and a gap of 5.25 eV without.", "The highest power factor is sought among the dopings of 10¹⁷ to 10²¹ per cm³ that give the coefficient the carriers' own sign, and leave the Fermi level within 0.5 eV of the gap. At 900 K it is still rising at one of those limits.", "The remaining notes are on the crystal's structure and ground state.", "Only estimates put some other structures of this formula higher, so one may still be lower. They rest on stored DFT results in VASP's r²SCAN, shifted by a fit to the scale of our DFT code's r²SCAN. Only the shift depends on structures that a learned potential relaxed."]}, "run_times": {"this_property": ["Our DFT code, r²SCAN single point with band energies, 4 runs (16 atoms, 48 k-points): from 16 s (bands at 16 k-points) to 30 s (bands at 50 k-points) on 4 vCPUs (Intel Xeon), summing to 86 s.", "Our DFT code, r²SCAN single point with band energies (16 atoms, 48 k-points, bands at 152 k-points): 11 s on 16 vCPUs (AMD EPYC).", "Gaussian-process model of a hybrid's correction to the bands, 3 runs: 1 to 3 s each on 4 vCPUs (Intel Xeon), summing to 7 s.", "Our DFT code, HSE06 single point with band energies, 2 runs (16 atoms, 24 k-points, light settings): 2.1 min (bands at 20 k-points) and 3.2 min (bands at 28 k-points) on 16 vCPUs (AMD EPYC).", "BoltzTraP2, band interpolation and Boltzmann transport (16 atoms, 16 bands, 221 irreducible k-points): 6 s on 4 vCPUs (Intel Xeon).", "BoltzTraP2, band interpolation and search for valleys (16 atoms, 16 bands, 221 irreducible k-points): 3 s on 4 vCPUs (Intel Xeon).", "Together these used 95 vCPU-minutes."]}}